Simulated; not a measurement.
{"what": "Decomposition of chd in the gas", "formula": "C6H8", "abbreviations": {"chd": "1,3-cyclohexadiene, C6H8"}, "about": "The first step by which one uncharged molecule falls into two, in the gas, which competes with atomic layer deposition. Routes of several steps, chains of radicals, reactions between molecules and those on surfaces weren't searched, and any of them can be far faster. The molecule is a precursor, a co-reactant or a possible by-product of a cycle that deposits a conductor, and may never have been made. Formulas show which atoms are joined, and no multiple bonds.", "method": {"program": "The DFT code, in Gaussian basis sets, with all electrons and scalar relativity (X2C), but for the values that are marked as in plane waves.", "search": "The learned potential OrbMol-v2 searched each species' shapes, conformers and spins. It also ranked the breaking of every bond outside a ring, and the usual eliminations, in which an atom or group moves through a ring of up to six to another that then leaves. It sought the saddles of up to six with low products. DFT followed the loss of each ligand from a metal, and what the potential found likeliest of the rest. Retro-ene steps, those that break two bonds of a ring, and most within one alkyl group weren't searched.", "structures": "The lowest few forms of each low spin, and the saddles, were relaxed in PBE0-D3(BJ), which also gave the harmonic vibrations. That used x2c-TZVPPall on C and H, and the energies' basis on other atoms.", "energies": "Single points on those structures, each with a search for lower electronic states, in x2c-TZVPPall (quadruple zeta from K on) with added diffuse functions, and with no counterpoise correction. Open shells are unrestricted, and so is a singlet where that lowers it. Each species has the spin that is lowest in ωB97M-V, which is the main method, and a saddle has the molecule's. ωB97M(2) is a double hybrid, which can fail badly for a partly filled d shell.", "CCSD(T)": "On restricted Hartree–Fock orbitals, in x2c-TZVPPall, plus MP2's change on going to x2c-QZVPPall with added diffuse functions. Hf to Hg instead have cc-pwCVTZ-PP and cc-pwCVQZ-PP, with core potentials. The valence is correlated, with any shells just under it. It isn't extrapolated to a complete basis.", "plane_waves": "Four functionals that are used on metals' surfaces are shown for comparison, and enter no rate. They are PAW single points on the same structures and spins, with 10 Å or more between periodic images, and cutoffs centred on 510 or 570 eV. RPBE has no dispersion, and optB88-vdW is close kin to rev-vdW-DF2, so their agreement shows little.", "thermal_terms": "An ideal gas of rigid rotors with unscaled harmonic vibrations, in one conformer. The entropy of modes under about 100 cm⁻¹ is damped by Grimme's formula. All the methods share these terms, and the spin–orbit shift.", "charges_and_bond_orders": "Intrinsic charges come from the DFT code's own form of intrinsic atomic orbitals, and bond orders are Wiberg–Mayer indices in similar orbitals.", "rates": "A channel with a saddle has transition-state theory's rate, with no tunnelling. One without is a rough ceiling, as no path was calculated: the equilibrium constant, times the rate at which its products would rejoin at every collision of hard spheres 5 Å across. That ceiling and kT/h cap every channel. A barrier to rejoining, a change of spin or the need to line up can make the real rate lower by powers of ten. Each is then slowed to 100 Pa of N2 by Lindemann and Hinshelwood's formula, with strong collisions and harmonic states. They're forward rates alone, and an error of 10 kJ/mol changes one 8-fold at 300 °C. The shared entropies' error can be tenfold too, and isn't in the spread."}, "check_against_measurements": "On 36 measured main-group bond enthalpies (nearly all to H, halogens or alkyls, and none of them to Ga or In), ωB97M-V is off by a mean of 10 kJ/mol (3.1%), and passes the marks that were set beforehand. Against 5 measured rates of silanes' and aluminium alkyls' eliminations at high pressure, the rates were off by a mean factor of 18.1 in ωB97M-V, 19.8 in PBE0-D3(BJ) and 86.0 in r²SCAN-D4. As free-energy barriers, in ωB97M-V, 8 differences between them of over 0.2 eV (0.68 on average) were 29% off, and 100% had the right sign. So ωB97M-V missed our pass mark (tenfold, with differences under 50% off and 85% right in sign). No transition metal's rate was checked, nor the slowing at low pressure.", "searched": {"starts_of_the_molecule": 16, "channels_ranked_by_the_learned_potential": 7, "saddles_sought": 1, "saddles_that_it_found": 1}, "doubts": ["A molecule with a ring or a multiple bond often falls apart fastest by a shift of hydrogen, a retro-ene step or its ring's opening, which the total lacks."], "channels": [{"reaction": "chd → cyclo[CH2CHCHCHCHCH] + H", "how": "a covalent bond breaks", "products_less_the_molecule": {"enthalpy_at_298_K_kJ_per_mol": {"ωB97M-V": 312.2, "PBE0-D3(BJ)": 293.6, "r²SCAN-D4": 284.1, "ωB97M(2)": 316.6, "CCSD(T)": 317.6}, "agreement": "They agree on its sign, and span 33 kJ/mol, or 11% of ωB97M-V's.", "the_same_in_plane_waves": {"rev-vdW-DF2": 301.9, "r²SCAN+rVV10": 284.4, "optB88-vdW": 298.7, "RPBE": 279.9}, "PBE0-D3(BJ)_entropy_at_298_K_and_1_bar_J_per_mol_K": 113}, "ceiling_on_the_forward_rate_at_300_°C": {"log10_per_s_in_100_Pa_of_N2": {"ωB97M-V": -11.9, "PBE0-D3(BJ)": -10.2, "r²SCAN-D4": -9.3, "ωB97M(2)": -12.3, "CCSD(T)": -12.3}, "in_ωB97M-V": {"at_high_pressure": {"log10_per_s": -11.9, "Arrhenius_energy_kJ_per_mol": 314, "log10_of_the_prefactor_per_s": 16.8}, "log10_of_the_share_of_10_Pa_of_this_reactant_that_this_step_alone_would_split_at_equilibrium": -9.2}}}], "these_channels_together": {"conditions": "10 Pa of the vapour in 100 Pa of N2. In ωB97M-V at 300 °C the fastest is chd → cyclo[CH2CHCHCHCHCH] + H, which has only a ceiling. It's for single molecules, with no oligomer counted.", "fastest_of_them_at_300_°C": "the same in every method", "log10_of_the_ceiling_on_the_forward_rate_per_s": {"100 °C": {"ωB97M-V": -27.2, "PBE0-D3(BJ)": -24.5, "r²SCAN-D4": -23.2, "ωB97M(2)": -27.8, "CCSD(T)": -27.9}, "200 °C": {"ωB97M-V": -17.9, "PBE0-D3(BJ)": -15.8, "r²SCAN-D4": -14.8, "ωB97M(2)": -18.4, "CCSD(T)": -18.5}, "300 °C": {"ωB97M-V": -11.9, "PBE0-D3(BJ)": -10.2, "r²SCAN-D4": -9.3, "ωB97M(2)": -12.3, "CCSD(T)": -12.3}, "400 °C": {"ωB97M-V": -7.6, "PBE0-D3(BJ)": -6.2, "r²SCAN-D4": -5.4, "ωB97M(2)": -7.9, "CCSD(T)": -8.0}}, "spread_across_methods_in_powers_of_ten": {"100 °C": 4.7, "200 °C": 3.7, "300 °C": 3.1, "400 °C": 2.6}, "°C_at_which_the_ceiling_on_the_forward_rate_reaches_0.01_per_s": {"ωB97M-V": 600, "PBE0-D3(BJ)": 550, "r²SCAN-D4": 520, "ωB97M(2)": 610, "CCSD(T)": 615}, "°C_at_which_chd → cyclo[CH2CHCHCHCHCH] + H_alone_would_split_1%_of_10_Pa_of_its_reactant_at_equilibrium": {"ωB97M-V": "over 800", "PBE0-D3(BJ)": 795, "r²SCAN-D4": 765, "ωB97M(2)": "over 800", "CCSD(T)": "over 800"}}, "species": [{"species": "chd", "spin_in_ωB97M-V": "singlet", "in_PBE0-D3(BJ)": {"bond_lengths_Å": {"C–H": [1.08, 1.09, 1.1], "C–C": [1.33, 1.46, 1.5, 1.52]}, "dipole_moment_D": 0.52, "highest_filled_level_eV": -6.15, "orbital_gap_eV": 5.41, "zero_point_energy_kJ_per_mol": 322.1, "entropy_at_298_K_J_per_mol_K": 302, "atoms_Å": "C 0.000 0.000 0.000; H 0.050 1.006 0.400; C -1.059 -0.330 -0.946; H -1.884 0.361 -1.071; C -0.996 -1.452 -1.667; H -1.762 -1.681 -2.400; C 0.181 -2.370 -1.533; H -0.088 -3.392 -1.805; H 0.949 -2.053 -2.254; C 0.758 -2.335 -0.123; H 0.102 -2.897 0.558; H 1.725 -2.841 -0.098; C 0.875 -0.931 0.388; H 1.640 -0.699 1.121"}}, {"species": "cyclo[CH2CHCHCHCHCH]", "spin_in_ωB97M-V": "doublet", "in_PBE0-D3(BJ)": {"bond_lengths_Å": {"C–H": [1.08, 1.1], "C–C": [1.36, 1.41, 1.49]}, "atoms_Å": "C 0.000 0.000 0.000; H 0.362 0.727 -0.714; C -1.219 -0.673 -0.225; H -1.786 -0.452 -1.123; C -1.695 -1.590 0.655; H -2.634 -2.095 0.460; C -0.965 -1.939 1.906; H -0.773 -3.025 1.939; H -1.618 -1.777 2.781; C 0.311 -1.191 2.078; H 0.899 -1.392 2.966; C 0.743 -0.283 1.165; H 1.679 0.238 1.334"}}, {"species": "H", "spin_in_ωB97M-V": "doublet"}], "relaxed_again_in_plane_waves": {"method": "From the same search, relaxed in rev-vdW-DF2 with the spin held, and with vibrations by finite differences. Its entropy is harmonic, at 1 bar, with softer modes raised to 50 cm⁻¹.", "species": [{"species": "chd", "in_rev-vdW-DF2": {"spin": "singlet", "entropy_at_298_K_J_per_mol_K": 298, "wavenumbers_cm⁻¹_(imaginary_as_negative)": "202 287 459 510 556 647 731 748 844 917 937 952 954 986 1006 1049 1133 1144 1164 1227 1312 1313 1359 1399 1413 1423 1577 1644 2858 2873 2977 2978 3063 3069 3083 3091"}}]}, "run_times": ["search over shapes, conformers and spins, with the learned potential OrbMol-v2, 2 runs (13 to 14 atoms): 20 to 22 s each on 4 vCPUs (AMD EPYC).", "rev-vdW-DF2 relaxations and vibrations in plane waves, in the DFT code (14 atoms): 495 s on 8 vCPUs (AMD EPYC).", "single points in four functionals in plane waves, in the DFT code, 4 runs (1 to 14 atoms): 71 to 125 s each on 8 vCPUs (AMD EPYC).", "PBE0-D3(BJ) relaxations and vibrations, in the DFT code, 3 runs (1 to 14 atoms): 3 to 45 s each on 4 vCPUs (AMD EPYC).", "single points in four functionals, with PBE0's charges and bond orders, in the DFT code, 3 runs (1 to 14 atoms): 4 to 57 s each on 4 vCPUs (AMD EPYC).", "survey of the ways to fall apart, with the learned potential OrbMol-v2 (14 atoms): 50 s on 4 vCPUs (AMD EPYC).", "CCSD(T) in a triple-zeta basis, and MP2 in a quadruple-zeta one, in the DFT code, 2 runs (13 to 14 atoms): 28 to 111 s each on 16 vCPUs (AMD EPYC).", "CCSD(T) in a triple-zeta basis, and MP2 in a quadruple-zeta one, in the DFT code (1 atoms): 2 s on 4 vCPUs (AMD EPYC).", "search for a saddle point, with the learned potential OrbMol-v2 (14 atoms): 120 s on 4 vCPUs (AMD EPYC)."]}